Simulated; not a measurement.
{"formula": "VB", "space_group": "Cmcm", "property": "surface energy and work function", "of": {"face": "(0 1 0)", "termination": "V, with B at 0.68 Å beneath it as cut"}, "method": {"name": "r²SCAN on a slab", "program": "dft", "known_error": "In our r²SCAN tests, work functions were 0.2 eV too low on average and up to 0.7 (37 faces of 16 crystals), and five elements' mean surface energies within 21% of measurement; compounds' are untested."}, "notes": ["The surface stress is rough: in our test on one face of a metal, it went from 0.8 to 1.9 N/m with the mesh and the thickness.", "The cut breaks 44.6 V–V (2.68 Å) and 22.3 V–B (2.32 Å) bonds per nm², for the two new faces together.", "The slab is bare and stoichiometric. A learned potential (PET-OMat) chose its cut and starting positions, from which r²SCAN relaxed it. A reconstruction may have been missed, and no other thickness was tried."], "structure": {"cell": {"a": 3.031, "b": 8.004, "c": 2.957}, "sites": [["V", "4c", 0, 0.1476, 0.25], ["B", "4c", 0, 0.4373, 0.25]], "relaxed_in": "r²SCAN", "starting_structure": "a measured one from the Crystallography Open Database", "slab": {"atoms": 16, "thickness_A": 16.0, "surface_cell": {"a": 2.96, "b": 3.03, "gamma": 90.0}}}, "values": {"surface_energy_J_per_m2": 4.06, "work_function_eV": 3.81, "tensile_surface_stress_averaged_over_directions_N_per_m": 2.5, "outer_atoms_move_out_from_slab_middle_A": {"V": -0.06}}, "ground_state": {"method": "r²SCAN", "program": "dft", "energy_above_hull_meV_per_atom": 0, "magnetic_order": "none"}, "run_times": {"this_property": ["The learned potential PET-OMat, first guess at the structure, which DFT may not use (4 atoms): 10 s on 4 vCPUs (AMD EPYC).", "The learned potential PET-OMat, screening and relaxations of candidate slabs, 4 runs (at most 112 atoms): from 22 s (1 face) to 1.7 min (12 faces) on 16 vCPUs (AMD EPYC), summing to 2.9 min.", "r²SCAN relaxation in a fixed cell, 3 runs (cell with vacuum): from 16 s (16 atoms, 156 k-points, 4 steps) to 42 s (24 atoms, 117 k-points, 5 steps) on 16 vCPUs (AMD EPYC), summing to 97 s.", "r²SCAN single point, 3 runs (cell with vacuum): from 11 s (16 atoms, 342 k-points) to 22 s (24 atoms, 247 k-points) on 16 vCPUs (AMD EPYC), summing to 51 s.", "r²SCAN single point, 3 runs (4 atoms): from 16 s (7,128 k-points) to 29 s (5,681 k-points) on 4 vCPUs, summing to 68 s.", "Together these used 91 vCPU-minutes.", "These runs were for 3 cuts of its faces together."]}}